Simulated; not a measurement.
{"film": "silicon-rich hydrogenated amorphous silicon nitride (SiN:H) with 13% H", "guest": "K", "charge": "+1", "method": "Plane-wave PAW DFT in our DFT code, at Γ, in fixed periodic cells with one added atom of the guest. Many starts were proposed by a learned potential, and r²SCAN found every structure here, with a cutoff of 330 eV, coarse grids and a held total spin. Energies are single points at those structures, with a free spin and the program's search for lower electronic states, in r²SCAN, r²SCAN+rVV10 and PBEsol at 570 eV, and in HSE06 and DD-PBE0 at 510 eV. (The cutoffs are smooth, and the program's warnings quote their upper ends, 10% higher.) Another method may prefer another site, spin or path than r²SCAN's. DD-PBE0 is PBE0 with 1/ε∞ of exact exchange, here 0.25. A full shell with a wide gap was tested for a magnetic state only in r²SCAN. There is no spin–orbit coupling, and no thermal or zero-point term. A cell's highest filled and lowest empty Kohn–Sham levels are given where they lie at the guest, shifted for its images, which can put them outside the gap.", "cells": "The film is modelled by 5 periodic cells, with no surface, which were chosen from 12 for a low energy and a wide gap. Each was built from chosen groups, with no dangling bond, by Wooten, Winer and Weaire's bond switching on our own rough springs, at a chosen 2.6 g/cm³, so its chemistry is assumed, and a deposited film has more defects. The learned potential PET-MAD-S 1.6 then relaxed each, with or without a brief anneal, and kept whichever of 50 or more local disturbances lowered it, and r²SCAN+rVV10 relaxed it to zero stress. This record uses 2 of them.", "check_against_measurements": "This film and charge haven't been checked. In the method's main check, which it missed, singly charged ions' barriers in SiO₂ and As₂Se₃ were about a quarter too low. Six looser comparisons were from 56% too low to 31% too high, and four disputed or doubtful measurements were missed by factors of 2 to 9.", "known_errors": "Cells' barriers scatter by a median 21% of their mean. A missed chain leaves a barrier too high, and a missed site too low. Searched twice as hard from another seed, 11 barriers under 2.8 eV moved by a mean of 7% (37% at worst). Higher ones are usually too high: 11 moved by a mean of 12% (39% at worst), mostly downwards. The RPA, at r²SCAN's structures, differed from 113 full shells' barriers by a mean of 4%, and VASP's r²SCAN from 14 barriers by 1%. In cells four times as large, 9 barriers at charge +1 moved by a mean of 1.4%, and 3 other saddles weren't found again. Real films have rarer and deeper traps, and other defects, than a few small cells do.", "film_alone": {"atoms_in_a_cell": {"Si": 52, "N": 56, "H": 16}, "density_g_per_cm3": 2.63, "r²SCAN_permittivity_at_Γ_as_a_median_of_three_cells": {"static": 7.06, "optical": 4.07}, "gap_at_Γ_eV": {"r²SCAN": 2.62, "r²SCAN+rVV10": 2.59, "PBEsol": 2.21, "HSE06": 3.29, "DD-PBE0": 4.03}, "flaws_summed_over_these_cells": {"Si with 3 bonds": 2}}, "definitions": "A cell's barrier is the highest top on the lowest chain of hops found that takes the guest from its lowest site to a site at least 10 Å away, and counts from the lowest site. The search, in r²SCAN, pulled the guest from the low sites in many directions, ran elastic bands between some of them, converged the saddles that mattered, and relaxed to both sides of each. The other methods were run only at the first site and r²SCAN's one or two highest tops, so they can miss their own highest. It's that atom's own barrier, with no field and no other defect. The charge is the whole cell's, and the barrier has no correction for its images. The film's strain energy is that of its atoms as they stand, with the guest taken away, over the untouched film. Its lasting change compares the last site with the first, each emptied and relaxed. Two of the film's atoms count as bonded up to 0.33 Å over their covalent radii's sum, unless both are Si, Ge, B or P and they share two or more N, O or C neighbours. A bond is listed as broken or made only if their distance also changes by over 0.5 Å, and a metal's contacts with metals, Si or Ge aren't listed.", "this_charge's_mean_energy_over_the_stablest_at_mid-gap_eV": {"r²SCAN": 0.0, "HSE06": 0.0}, "methods_spread_percent_of_r²SCAN's": 10, "methods_agree_on_the_cells'_order": true, "rates": {"about": "log₁₀ of the rate a second of such a move, from each method's mean barrier, with an assumed prefactor of 10¹³ a second, no field, and the film and the charge unchanged. An error of 0.2 eV is 1.5 powers of ten at 400 °C.", "100 °C": {"r²SCAN": -67.1, "r²SCAN+rVV10": -67.8, "PBEsol": -59.8, "HSE06": -64.0, "DD-PBE0": -64.3, "r²SCAN's_slowest_and_fastest_cells": [-71.8, -62.4]}, "400 °C": {"r²SCAN": -31.4, "r²SCAN+rVV10": -31.8, "PBEsol": -27.4, "HSE06": -29.7, "DD-PBE0": -29.8, "r²SCAN's_slowest_and_fastest_cells": [-34.0, -28.8]}}, "by_cell": {"cell 1": {"search": "14 paths that a learned potential proposed, 306 pulls and 6 bands met 74 sites and 47 converged saddles, in 13,577 force calls, of which the last 4,913 gained little or nothing.", "r²SCAN": {"lowest_site": {"film's_bonds_changed": "none", "neighbours_Å": "H 2.40, H 2.67, H 2.75, N 2.90, N 2.91, N 2.99, N 3.22", "cell's_moment_μB": 0, "film's_strain_energy_eV": 0.2, "atoms_within_3.6_Å_of_the_guest_xyz": "H 0.46 0.87 -2.19; H -1.16 2.31 0.69; H -0.79 1.02 2.43; N 2.44 0.96 1.23; N -1.94 -1.93 -0.99; N 0.33 -2.97 0.03; N 0.28 -1.91 -2.58; N 2.54 -1.76 1.52; Si -1.43 -1.71 -2.63; Si -1.37 -3.22 0.08; N -1.81 -0.05 -3.01; Si -0.39 0.86 -3.39; Si 2.44 -0.32 2.54; N 0.64 3.26 -1.29"}, "highest_top": {"distance_from_the_lowest_site_Å": 8.8, "film's_bonds_changed_since_then": {"broken": {"Si–Si": 1}, "made": {"Si–H": 1}}, "neighbours_Å": "H 1.93, H 2.25, H 2.27, N 2.48, Si 2.96, N 3.14, N 3.30", "cell's_moment_μB": 0, "lowest_empty_level": {"over_the_film's_valence_edge_eV": 1.15, "share_on_the_guest": 0.02}, "film's_strain_energy_eV": 4.34, "atoms_within_3.6_Å_of_the_guest_xyz": "H 0.03 1.87 0.49; H -0.05 -0.87 2.07; H 1.04 -1.84 -0.82; N -1.54 -1.62 -1.08; N 1.35 1.08 2.25; Si -0.52 2.76 -0.48; Si -0.27 -2.74 -0.73; Si 2.66 0.71 1.08; Si 2.67 -1.33 -0.04; Si -2.92 -0.82 -0.16; H 1.10 0.28 2.82; N -1.19 2.12 -1.96; N -2.98 0.96 -0.35; Si -0.04 -2.30 2.34; N -0.19 0.02 -3.29; Si -1.45 -1.05 -2.80; N -0.12 -3.21 0.88"}, "hops": [{"top_eV": 3.28, "neighbours_at_the_top_Å": "H 2.21, N 2.51, H 2.52, N 2.71, Si 2.76, N 2.81, N 2.87, N 2.94", "next_site_eV": 0.31, "neighbours_there_Å": "H 2.56, H 2.67, H 2.80, N 2.81, N 2.90, N 3.04, N 3.08, N 3.27, N 3.29", "guest_moves_Å": 5.2, "film's_largest_move_Å": 2.1, "lesser_sites_passed": 2}, {"top_eV": 0.66, "neighbours_at_the_top_Å": "H 2.22, H 2.53, N 2.75, H 2.85, N 2.88, H 2.88, N 2.89, N 2.93, N 2.94", "next_site_eV": 0.49, "neighbours_there_Å": "H 2.46, H 2.58, H 2.73, N 2.76, H 2.84, N 2.90, N 2.90, N 3.00, N 3.01", "guest_moves_Å": 0.4, "film's_largest_move_Å": 2.6}, {"top_eV": 3.59, "neighbours_at_the_top_Å": "H 2.04, N 2.34, H 2.47, N 2.60, N 2.61, N 2.72, N 2.77", "next_site_eV": 3.09, "neighbours_there_Å": "H 2.08, H 2.28, N 2.46, N 2.46, N 2.69, N 2.75, N 2.85, Si 3.40", "guest_moves_Å": 4.0, "film's_largest_move_Å": 1.1, "lesser_sites_passed": 1}, {"top_eV": 3.95, "neighbours_at_the_top_Å": "H 2.34, N 2.43, H 2.44, H 2.58, N 2.59, N 2.60, Si 2.87, N 3.01, Si 3.06, N 3.19, N 3.24", "next_site_eV": 3.62, "neighbours_there_Å": "N 2.44, H 2.46, H 2.53, N 2.58, H 2.58, N 2.67, N 2.99, Si 3.16, Si 3.23, N 3.31", "guest_moves_Å": 1.5, "film's_largest_move_Å": 2.0}, {"neighbours_at_the_top_Å": "H 1.93, H 2.25, H 2.27, N 2.48, Si 2.96, N 3.14, N 3.30", "next_site_eV": 3.06, "neighbours_there_Å": "H 2.23, H 2.38, N 2.69, N 2.72, N 2.79, H 2.85, N 3.22, N 3.32", "guest_moves_Å": 5.2, "film's_largest_move_Å": 1.5}], "film's_bonds_changed_at_the_end": {"broken": {"Si–Si": 1}, "made": {"Si–H": 1}}, "lasting_change_in_the_film_eV": 1.82}}, "cell 2": {"search": "3 paths that a learned potential proposed, 292 pulls and 9 bands met 49 sites and 25 converged saddles, in 13,227 force calls, of which the last 4,707 gained little or nothing.", "r²SCAN": {"lowest_site": {"film's_bonds_changed": "none", "neighbours_Å": "H 2.48, H 2.68, H 2.70, H 2.80, H 2.84, N 2.89, Si 3.73", "cell's_moment_μB": 0, "film's_strain_energy_eV": 0.35, "atoms_within_3.6_Å_of_the_guest_xyz": "H 2.36 -0.13 -0.73; H -0.77 0.88 2.41; H 1.23 -1.93 1.44; H -1.19 -1.98 1.58; H -0.88 2.22 -1.54; N -1.73 -1.61 -1.66; N 0.16 0.85 2.83; H 1.95 2.28 0.56; N 1.11 2.68 0.97; N 0.01 2.70 -1.48; N 0.30 -0.80 -3.41; Si 2.89 -0.45 -2.08"}, "highest_top": {"distance_from_the_lowest_site_Å": 13.1, "film's_bonds_changed_since_then": {"broken": {"Si–N": 3, "Si–H": 1}, "made": {"Si–N": 3, "Si–H": 1}}, "neighbours_Å": "N 2.42, N 2.44, N 2.68, Si 2.80, Si 3.20, N 3.23", "cell's_moment_μB": 0, "film's_strain_energy_eV": 4.22, "atoms_within_3.6_Å_of_the_guest_xyz": "N -1.38 0.82 1.81; N 1.81 1.09 -1.23; N -0.75 -0.92 -2.41; Si 0.42 -2.13 -1.77; Si -1.43 -0.89 2.33; N 2.17 -1.68 -1.42; H -2.45 -1.77 -0.69; N 0.18 -1.23 2.84; Si 2.44 1.91 0.20; N -1.95 -2.16 1.27; Si -0.71 -3.10 0.31; N 2.37 1.16 1.86; Si -0.79 2.37 2.29; Si 1.12 1.58 -2.79; Si 2.75 -0.19 -2.01; Si -3.00 1.14 1.34; H -3.32 -0.28 1.10; Si -2.48 -1.46 -2.11"}, "hops": [{"top_eV": 2.72, "neighbours_at_the_top_Å": "H 2.45, H 2.70, H 2.74, H 2.75, H 2.90, N 2.90", "next_site_eV": 1.55, "neighbours_there_Å": "H 2.49, H 2.74, H 2.85, N 2.89, H 2.90", "guest_moves_Å": 0.1, "film's_largest_move_Å": 2.0}, {"top_eV": 4.24, "neighbours_at_the_top_Å": "H 2.30, H 2.67, Si 2.69, Si 2.74, H 2.77, N 2.79, N 2.86, N 2.86, Si 2.88, Si 3.05, N 3.13", "next_site_eV": 2.3, "neighbours_there_Å": "H 2.37, H 2.42, H 2.46, H 2.46, N 2.75, N 2.92, N 3.30", "guest_moves_Å": 7.4, "film's_largest_move_Å": 1.3}, {"top_eV": 2.96, "neighbours_at_the_top_Å": "H 2.38, H 2.40, H 2.41, H 2.43, N 2.57, N 2.87, N 3.33", "next_site_eV": 0.56, "neighbours_there_Å": "H 2.32, H 2.33, H 2.38, H 2.69, N 2.77, N 2.78, N 3.20, N 3.28", "guest_moves_Å": 0.3, "film's_largest_move_Å": 1.7}, {"top_eV": 1.49, "top_is": "a site with next to no barrier beside it", "neighbours_at_the_top_Å": "H 2.21, H 2.28, N 2.55, H 2.68, N 2.89, N 2.96, N 3.21", "next_site_eV": 0.55, "neighbours_there_Å": "H 2.32, H 2.44, H 2.44, N 2.74, N 2.82, N 3.02, N 3.24", "guest_moves_Å": 0.4, "film's_largest_move_Å": 0.2, "lesser_sites_passed": 1}, {"top_eV": 4.03, "neighbours_at_the_top_Å": "H 2.31, H 2.34, H 2.42, N 2.78, N 2.78, N 3.14, N 3.15", "next_site_eV": 3.71, "neighbours_there_Å": "H 2.30, H 2.33, H 2.35, H 2.36, N 2.74, N 2.81, N 3.26", "guest_moves_Å": 0.8, "film's_largest_move_Å": 2.1, "lesser_sites_passed": 1}, {"neighbours_at_the_top_Å": "N 2.42, N 2.44, N 2.68, Si 2.80, Si 3.20, N 3.23", "next_site_eV": 5.47, "neighbours_there_Å": "N 2.50, N 2.58, N 2.68, N 2.70, N 2.71, Si 2.88, Si 3.08, Si 3.61", "guest_moves_Å": 6.5, "film's_largest_move_Å": 1.1, "lesser_sites_passed": 2}], "film's_bonds_changed_at_the_end": {"broken": {"Si–N": 3, "Si–H": 1}, "made": {"Si–N": 3, "Si–H": 1}}, "lasting_change_in_the_film_eV": 3.62}}}, "doubts": ["Some of these results are doubtful; see the notes after them."], "notes_on_the_results": {"doubts": ["In cell 1 the guest leaves the film damaged, so a lower way probably exists, which may be a collective one.", "In cell 1 a clearly lower chain goes 9.5 Å, so the barrier depends much on the distance that is asked.", "In cell 2 the guest leaves the film damaged, so a lower way probably exists, which may be a collective one.", "In cell 2 a clearly lower chain also goes 10 Å, but was followed only as far as a shallow site, so the barrier may be too high."]}, "run_times": ["further relaxations at one charge, in r²SCAN at the searches' cutoff, in our DFT code, 2 runs (125 atoms): 645 to 703 s each on 8 vCPUs (AMD EPYC).", "a stretch of the search for hops, in r²SCAN at the searches' cutoff, in our DFT code, 6 runs (125 atoms): 4,433 to 7,648 s each on 16 vCPUs (AMD EPYC, Intel Xeon).", "searches for saddles and their ends with a learned potential, and not DFT, 4 runs (125 atoms): 60 to 136 s each on one shared H100.", "saddles from proposed paths, in r²SCAN at the searches' cutoff, in our DFT code, 2 runs (125 atoms): 1,299 to 6,272 s each on 8 vCPUs (AMD EPYC 9755, Intel Xeon).", "single points in r²SCAN, with the search for lower states, in our DFT code, 8 runs (124 to 125 atoms): 55 to 603 s each on 8 vCPUs (AMD EPYC, Intel Xeon).", "single points in r²SCAN, then r²SCAN+rVV10, then PBEsol, with the search for lower states, in our DFT code, 4 runs (125 atoms): 139 to 248 s each on 8 vCPUs (Intel Xeon).", "single points in HSE06, then DD-PBE0, with the search for lower states, in our DFT code, 2 runs (125 atoms): 14 to 27 s each on one H100.", "relaxations of the film with the guest taken out, in r²SCAN at the searches' cutoff, in our DFT code, 2 runs (124 atoms): 198 to 454 s each on 4 vCPUs (Intel Xeon).", "single points in HSE06, then DD-PBE0, with the search for lower states, in our DFT code, 2 runs (125 atoms): 192 to 195 s each on 16 vCPUs (Intel Xeon)."]}